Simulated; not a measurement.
{"formula": "Ba2ScO3F", "space_group": "P4/nmm", "property": "Bader charges", "method": {"name": "r²SCAN, with Bader's analysis of the density", "program": "our DFT code", "known_error": "In our tests on over 100 crystals, our DFT code's and VASP's mean charges of an element differed by 0.01 e in the median, and by about 0.3 e at most, in perchlorates, where our DFT code's match a calculation with all the electrons."}, "notes": ["Sites are numbered by element in the order of the structure's list, and are given only where an element's atoms differ by 0.05 e or more.", "A Bader charge is not an oxidation state: in a salt it's usually smaller, and in an alloy it also counts how the atoms share the space.", "Our own script averages the atoms' charges, and gives any maximum of the density on a bond between two like atoms of a non-metal or metalloid to those atoms.", "The remaining notes are on the crystal's structure and ground state.", "The gap in r²SCAN is typically 20 to 30% too narrow, by our tests."], "values": {"mean_charges_e": {"Ba": 1.56, "Sc": 2.03, "O": -1.42, "F": -0.88}, "charges_of_unlike_sites_e": {"Ba1": 1.53, "Ba2": 1.59}, "mean_basin_volumes_Å3": {"Ba": 24.2, "Sc": 8.4, "O": 14.6, "F": 16.5}}, "structure": {"origin_choice": 2, "cell": {"a": 4.137, "c": 13.693}, "sites": [["Ba", "2c", 0.25, 0.25, 0.1037], ["Ba", "2c", 0.25, 0.25, 0.3792], ["Sc", "2c", 0.25, 0.25, 0.7648], ["O", "2c", 0.25, 0.25, 0.9106], ["O", "4f", 0.75, 0.25, 0.2568], ["F", "2c", 0.25, 0.25, 0.5791]], "relaxed_in": "r²SCAN", "starting_structure": "a calculated one from the Open Quantum Materials Database"}, "ground_state": {"method": "r²SCAN", "program": "our DFT code", "energy_above_hull_meV_per_atom": 0, "magnetic_order": "none"}, "run_times": {"this_property": ["Our DFT code, r²SCAN single point with Bader charges (14 atoms, 243 k-points): 15 s on 4 vCPUs (AMD EPYC)."]}}